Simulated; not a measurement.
{"formula": "Tl3BO3", "space_group": "P6_3/m", "property": "relaxed structure and formation energy", "method": {"name": "r²SCAN", "program": "our DFT code", "known_error": "On oxides and halides in our tests, it missed measured formation enthalpies by 0.07 eV per atom and volumes by 1% on average. Its competing phases and elements may have used any of our builds. Put on one zero, their energies agreed within 0.13 meV per atom in nine of ten, but about one magnetic run in fifty ended in another state."}, "notes": ["A learned potential took the relaxation's first steps, and DFT finished it. No distortion of lower symmetry was looked for, except any that an order of spins or orbitals brings, so the crystal may be unstable against one.", "The values with spin–orbit coupling rest on a further run, with no atom moved. All the others leave it out. In our tests on six compounds, our DFT code and VASP differed by 0.01 eV per atom on average in the coupling's effect on the formation energy.", "The hull is built from a list of measured and predicted phases of these elements, in the same method. Most of those were relaxed by a learned potential and then loosely by DFT, which in a few left the potential's cell as it was.", "Without spin–orbit coupling, which lowers free atoms of Tl, Pb, Bi and Po, the cohesive energy is too high.", "The formation energy is relative to hcp Tl, α-rhombohedral B and O₂ molecules.", "Our list of phases has no other structure of this formula, so none was compared.", "The gap in r²SCAN is typically 20 to 30% too narrow, by our tests."], "values": {"formation_energy_eV_per_atom": -1.454, "energy_above_hull_meV_per_atom": 0, "cohesive_energy_eV_per_atom": 4.45, "band_gap_eV": 1.65, "gap_is_direct": false, "least_direct_gap_eV": 1.79, "density_g_per_cm3": 7.94, "volume_Å3_per_atom": 20.07, "magnetic_order": "none", "formation_energy_with_spin_orbit_eV_per_atom": -1.396, "band_gap_with_spin_orbit_eV": 1.63, "least_direct_gap_with_spin_orbit_eV": 1.78, "dimensions_of_bonding": 3, "is_polar": false, "nearest_neighbours_Å": {"B–O": 1.38, "Tl–O": 2.46}, "neighbours": {"Tl": "3 O (1 at 2.46 and 2 at 2.55 Å) [distorted TlO₃ trigonal pyramid]", "B": "3 O at 1.38 Å", "O": "1 B at 1.38 Å and 3 Tl (1 at 2.46 and 2 at 2.55 Å)"}, "shortest_distances_of_other_pairs_Å": {"Tl–Tl": 3.61}, "lowest_mixture_of_other_formulas": [{"formula": "TlBO2", "space_group": "P4_1", "share_of_atoms": 0.571, "formation_energy_eV_per_atom": -1.969, "structure_is_from": "the Materials Project"}, {"formula": "Tl2O", "space_group": "R-3m", "share_of_atoms": 0.429, "formation_energy_eV_per_atom": -0.664, "structure_is_from": "the Materials Project"}], "energy_above_that_mixture_meV_per_atom": -44}, "measured": ["Measured at an unlisted temperature: a = 9.275 Å and c = 3.775 Å (Revue de Chimie Minerale 12, 210, 1975; COD 1511279). The relaxed volume is 0.1% smaller. In the measured cell, the relaxed fractional coordinates put every atom within 0.03 Å of its measured place.", "Measured: volume 20.09 Å³/atom (diffraction)."], "structure": {"cell": {"a": 9.317, "c": 3.737}, "sites": [["Tl", "6h", 0.3567, 0.0588, 0.25], ["B", "2c", "1/3", "2/3", 0.25], ["O", "6h", 0.1621, 0.5906, 0.25]], "relaxed_in": "r²SCAN", "before_relaxation": {"source": "a measured one from the Crystallography Open Database", "space_group": "P6_3/m", "cell": {"a": 9.275, "c": 3.775}, "sites": [["Tl", "6h", 0.3551, 0.0588, 0.25], ["B", "2c", "1/3", "2/3", 0.25], ["O", "6h", 0.1593, 0.5898, 0.25]]}}, "notes_on_the_results": {"notes": ["Through its 3 O, Tl shares edges with 2 Tl, and corners with 2 Tl (Tl–O–Tl 94°) and 3 B. Through its 3 O, B shares corners with 9 Tl.", "The relaxed crystal is itself among the listed phases, one from the Materials Project, and the Materials Project or the COD lists a sample in its space group.", "No moments survive from a start with parallel spins.", "The band gap is indirect, from a point near k = (0, 0, 0.18) to Γ. The least direct gap lies at Γ. Here k is in the reciprocal axes of the conventional cell."]}, "run_times": {"relaxation_and_ground_state": ["Our DFT code, r²SCAN single point, 3 runs (14 atoms): from 5 s (54 k-points) to 12 s (54 k-points, spin-polarised) on 4 vCPUs, summing to 25 s.", "Our DFT code, r²SCAN relaxation (14 atoms, 54 k-points, 7 steps): 12 s on 4 vCPUs (Intel Xeon Platinum 8488C).", "Our DFT code, r²SCAN single point with band energies, 2 runs (14 atoms, 54 k-points): 12 s (bands at 9 k-points) and 13 s (bands at 63 k-points) on 4 vCPUs (Intel Xeon).", "Our DFT code, r²SCAN+SOC single point with band energies (14 atoms, 54 k-points, bands at 9 k-points): 17 s on 4 vCPUs (AMD EPYC 9R45).", "Together these used 5.3 vCPU-minutes."]}}